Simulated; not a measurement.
{"film": "amorphous InGaZnO₄ of low density (4.75 g/cm³)", "defect": "an oxygen vacancy", "method": "Plane-wave PAW DFT in VASP 6.6.1, with the potentials In_d, Ga_d_GW, Zn, O and H, at 450 eV, in a periodic amorphous cell of about 72 metal atoms, made self-consistent at the one k-point (¼, ¼, ¼). Each run begins with a rough one in PBEsol, which in a charged cell gives a BRMIX warning, as it starts from neutral atoms. Every run is a single point at a structure that r²SCAN relaxed in our DFT code, in a cell that a learned potential had quenched. A defect's structure is a minimum from a search about one site. It needn't be the lowest there, nor its charge the stable one. The cell has one defect for about 100 O, and a uniform background cancels any charge. Its O are matched to the perfect film's by the least movement, which also names any vacant site, and a distance from the defect is from the nearest of that site and its H. r²SCAN and LAK are meta-GGAs, and HSE06 is a screened hybrid. A quadrupole coupling, as NMR sees it, is C_Q = eQV_zz/h, where V_zz is the largest principal value in size of the electric field gradient at the nucleus, with the atoms at rest and no spin. η is that tensor's asymmetry, from 0 to 1, and near 1 the sign of C_Q means little. Q is 2.85783 for ²H, −25.58 for ¹⁷O, 772 for ¹¹⁵In, 107 for ⁷¹Ga and 122 for ⁶⁷Zn, in mb (Pyykkö, Mol. Phys. 116, 1328, 2018), the last good to 8%. The cores are frozen, so their polarisation is left out. The atoms described are any H, any hydroxyl's O, the nearest metal to any H on metal and, where electrons are trapped, the nearby metal or pair of metals whose spheres gain most s electrons in r²SCAN. Beside an H, those must also match the metals that hold the electrons in our DFT code. If that leaves no O or no metal, the most changed one is added, which is that within 4 Å whose 1s level the defect moves most, up or down. In, Ga and Zn count as bonded to O within 2.65, 2.35 and 2.5 Å, and to H within 2.45, 2.2 and 2.25, and H to O within 1.3.", "film's_making": "The film is modelled by 8 cubic, periodic and stoichiometric cells of 168 atoms, with no surface and no hydrogen of their own. A learned potential cooled each from a melt, at 10 K/ps from 1,900 to 700 K, in a swollen box that it then released, which left it less dense, with wider voids. r²SCAN relaxed the cells to zero pressure, though a cube keeps a shear stress of about 1 GPa, and aged them: it put a vacancy (neutral, and +2) or a proton at each O, or a hydride beside each metal atom, relaxed, undid that and relaxed again, and kept any form that was over 0.04 eV lower with no O–O or metal–metal bond. A wider search can still find lower ones. A sputtered or ALD film isn't made so, and its structure may differ.", "known_errors": "Against PySCF's r²SCAN with all electrons in 11 small molecules, the gradients at In, Ga and Zn were on average 10 to 12% too small with the usual potentials, and 2 to 4% with semicore ones, which free the next s and p shells. With either they were about 4% too small at O, and 3% too large at H. In four cells of amorphous InGaZnO₄, semicore potentials raised In's by 10%, Ga's by 9% and Zn's by 4%. No value here is corrected for that. In five defects' cells with the usual potentials, a cutoff of 600 eV or four k-points moved an element's in r²SCAN by under 1% on average. No larger cell was tried, and no second code has repeated a film.", "lab_check": "Against seven measured couplings of Zn, Ga and O in crystalline oxides and hydroxides, r²SCAN's median miss was 20%, which misses our bar of 15%, LAK's 20% and HSE06's 18%. r²SCAN's were 20 to 26% too small at three Ga, 43% at the one Zn, and up to 17% too large at three O. With semicore potentials, which we tried afterwards, its median miss was 18%. We found none at In or H, or in a film.", "series": "Quadrupole couplings: oxygen vacancies in amorphous InGaZnO₄ of low density (4.75 g/cm³)", "cell": {"name": "cell 6, site 102", "atoms_with_no_defect": "In24 Ga24 Zn24 O96", "side_Å": 13.84, "film's_density_g/cm³": 4.75}, "charge": "+2", "metals_about_the_vacant_site_in_the_perfect_film": "InGaZn", "atoms_within_4_Å_of_the_defect_or_described_below,_by_their_numbers_in_this_cell,_xyz_in_Å": "the vacant site: 0.00 0.00 0.00; Ga 40: 0.73 0.19 -1.96; O 80: 0.66 2.02 -1.21; O 122: 0.73 0.74 2.26; In 4: 0.57 2.30 0.88; Zn 54: 1.01 -1.21 1.99; O 139: 2.43 0.09 -0.91; O 154: 0.38 -1.64 -1.99; O 74: -1.24 0.54 -2.44; O 75: 1.56 -2.36 0.51; In 9: -1.46 2.46 -1.73; O 107: -0.66 -1.57 2.92; O 116: -1.18 3.18 0.27; Ga 34: 2.97 -1.63 -0.48; O 78: -1.84 -2.92 0.33; In 15: 0.06 -3.40 -0.73; In 12: -0.98 0.38 3.53; Zn 51: -2.30 -2.11 1.98; O 135: 2.59 2.44 1.25; O 73: 1.51 1.00 -3.47; O 134: -2.23 1.78 2.68", "about_this_form": ["A wider search in r²SCAN has since found a lower form at this site and charge."], "nuclei": [{"nucleus": "¹⁷O of atom 122", "is": "the most changed O within 4 Å", "neighbours_(and_how_many_O_each_metal_has)": "Zn at 1.98 Å (4 O), In at 2.10 Å (4 O), Zn at 2.11 Å (4 O), In at 2.17 Å (5 O)", "from_the_defect_Å": 2.49, "in_the_perfect_film": "Zn at 1.98 Å (4 O), Zn at 2.06 Å (5 O), In at 2.10 Å (5 O), In at 2.16 Å (5 O)", "moved_from_there_Å": 0.25, "in_the_perfect_film_in_r²SCAN": {"C_Q_MHz": 2.11, "η": 0.7}, "C_Q_MHz": {"r²SCAN": -2.65, "LAK": -2.48, "HSE06": -2.74}, "η": {"r²SCAN": 0.81, "LAK": 0.71, "HSE06": 0.89}}, {"nucleus": "¹¹⁵In of atom 4", "is": "the most changed metal within 4 Å", "neighbours": "O at 2.05, 2.06, 2.10 and 2.11 Å; nearest metal Zn at 3.07 Å", "from_the_defect_Å": 2.53, "in_the_perfect_film": "O at 2.09, 2.10, 2.13, 2.15 and 2.16 Å; nearest metal Zn at 3.09 Å", "moved_from_there_Å": 0.49, "in_the_perfect_film_in_r²SCAN": {"C_Q_MHz": 203, "η": 0.89}, "C_Q_MHz": {"r²SCAN": 373, "LAK": -364, "HSE06": -397}, "η": {"r²SCAN": 1.0, "LAK": 0.99, "HSE06": 0.98}}], "other_atoms_within_4_Å": {"columns": "the atom (and its neighbours), its distance from the defect in Å, C_Q in MHz in the perfect film in r²SCAN, the same here in r²SCAN, LAK and HSE06, and η here in r²SCAN", "rows": ["Ga 40 (5 O, was 4 O) 2.10 -21.1 -18.8 -19.1 -19.6 0.56", "O 80 (In3Ga, was In3) 2.45 2.95 2.21 2.22 2.22 0.66", "Zn 54 (4 O, was 5 O) 2.53 17.4 -16.1 -16.3 -16.9 0.31", "O 139 (InGa2, was InGaZn) 2.60 5.13 4.85 4.49 5.12 0.27", "O 154 (In2Ga, was In3Ga) 2.60 1.33 5.54 5.25 5.77 0.73", "O 74 (In2Ga) 2.79 5.33 5.40 4.90 5.67 0.36", "O 75 (In2GaZn) 2.87 -4.33 3.59 3.41 3.67 0.54", "In 9 (5 O) 3.35 118 -140 -137 -149 0.46", "O 107 (InZn3) 3.38 -1.73 -1.48 -1.35 -1.66 0.46", "O 116 (In3) 3.41 4.47 -4.41 -4.11 -4.57 0.86", "Ga 34 (4 O) 3.42 9.9 -12.0 -12.0 -12.4 0.73", "O 78 (In2Zn2) 3.47 2.29 2.47 2.14 2.63 0.38", "In 15 (6 O) 3.48 -230 -141 -138 -149 0.34", "In 12 (5 O) 3.69 -148 -133 -133 -143 0.98", "Zn 51 (4 O) 3.70 -17.1 -17.2 -17.5 -17.7 0.72", "O 135 (In2Zn) 3.77 4.77 4.73 4.48 4.85 0.35", "O 73 (InGaZn2) 3.91 -2.87 -1.38 -1.32 -1.47 0.84", "O 134 (In2Ga) 3.92 4.02 4.48 4.02 4.79 0.59"]}, "run_times": ["r²SCAN ground state, with core levels and field gradients, in VASP, 2 runs (167 to 168 atoms): 752 to 1,453 s each on 16 vCPUs (Intel Xeon).", "LAK ground state, with core levels and field gradients, in VASP (167 atoms): 772 s on 16 vCPUs (Intel Xeon).", "HSE06 ground state, with core levels and field gradients, in VASP (167 atoms): 2,601 s on 16 vCPUs (AMD EPYC)."]}